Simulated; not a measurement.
{"formula": "Ba2IrZn3Sn4", "space_group": "P-4m2", "property": "relaxed structure and formation energy", "method": {"name": "r²SCAN", "program": "dft", "known_error": "On alloys and other crystals with few anions or none in our tests, it missed measured formation enthalpies by 0.05 eV per atom and volumes by 1.5% on average. Its competing phases and elements may have used any of our builds. Put on one zero, their energies agreed within 0.13 meV per atom in nine of ten, but about one magnetic run in fifty ended in another state."}, "notes": ["A learned potential took the relaxation's first steps, and DFT finished it. No distortion of lower symmetry was looked for, except any that an order of spins or orbitals brings, so the crystal may be unstable against one.", "The values with spin–orbit coupling rest on a further run, with no atom moved. All the others leave it out.", "The hull is built from a list of measured and predicted phases of these elements, in the same method. Most of those were relaxed by a learned potential and then loosely by DFT, which in a few left the potential's cell as it was.", "In our tests the cohesive energies of 22 transition metals missed by 0.4 eV per atom on average, and a compound carries its elements' errors in proportion.", "The states at the Fermi level are averaged over about 0.1 eV.", "A label such as Zn1 counts that element's sites, in the structure's order.", "The formation energy is relative to bcc Ba, fcc Ir, hcp Zn and grey Sn.", "Our list of phases has no other structure of this formula, so none was compared.", "r²SCAN puts grey tin, the reference for Sn, about 0.1 eV per atom too far below white tin, the metal (against the real difference in Mehl et al., arXiv:2010.07168). So a metal's formation energy can be about 0.1 eV too high for each Sn atom, as our fit to measured intermetallics also finds, with a wide scatter. That changes its energy above the hull only where elemental Sn is a competing phase."], "values": {"formation_energy_eV_per_atom": -0.407, "energy_above_hull_meV_per_atom": 121, "cohesive_energy_eV_per_atom": 3.27, "band_gap_eV": 0.0, "states_at_fermi_level_per_eV_per_atom": 0.52, "unenhanced_sommerfeld_coefficient_mJ_per_K2_per_mol_of_atoms": 1.22, "density_g_per_cm3": 7.55, "volume_Å3_per_atom": 25.04, "magnetic_order": "none", "formation_energy_with_spin_orbit_eV_per_atom": -0.403, "band_gap_with_spin_orbit_eV": 0.0, "states_at_fermi_level_with_spin_orbit_per_eV_per_atom": 0.53, "dimensions_of_bonding": 3, "is_polar": false, "nearest_neighbours_Å": {"Ir–Sn": 2.7, "Zn–Sn": 2.7, "Ba–Ir": 3.58}, "neighbours": {"Ba": "2 Ir at 3.58 Å, 6 Zn (2 at 3.58 and 4 at 3.63 Å) and 8 Sn (4 at 3.63 and 4 at 3.73 Å) [1 more Sn at 3.96 Å]", "Ir": "4 Sn at 2.70 Å, 4 Zn at 3.36 Å and 4 Ba at 3.58 Å", "Zn1": "4 Sn at 2.70 Å, 4 Ir at 3.36 Å and 4 Ba at 3.58 Å", "Zn2": "5 Sn (1 at 2.75 and 4 at 2.81 Å) and 4 Ba at 3.63 Å", "Sn1 and Sn2": "4 Zn at 2.81 Å, 4 Sn at 3.36 Å and 4 Ba at 3.73 Å [distorted cuboctahedron]", "Sn3": "2 Ir at 2.70 Å, 3 Zn (2 at 2.70 and 1 at 2.75 Å) and 4 Ba at 3.63 Å [1 more Ba at 3.96 Å]"}, "lowest_mixture_of_other_formulas": [{"formula": "BaSn2", "space_group": "P-3m1", "share_of_atoms": 0.6, "formation_energy_eV_per_atom": -0.696, "structure_is_from": "the Materials Project"}, {"formula": "Ir3Zn10", "space_group": "Cm", "share_of_atoms": 0.3, "formation_energy_eV_per_atom": -0.266, "structure_is_by_analogy": true}, {"formula": "Ir4Zn9", "space_group": "I4/mmm", "share_of_atoms": 0.1, "formation_energy_eV_per_atom": -0.305, "structure_is_from": "our own calculations"}], "energy_above_that_mixture_meV_per_atom": 121}, "structure": {"cell": {"a": 4.75, "c": 11.1}, "sites": [["Ba", "2g", 0, 0.5, 0.2408], ["Ir", "1a", 0, 0, 0], ["Zn", "1b", 0.5, 0.5, 0], ["Zn", "2g", 0, 0.5, 0.6361], ["Sn", "1c", 0.5, 0.5, 0.5], ["Sn", "1d", 0, 0, 0.5], ["Sn", "2g", 0, 0.5, 0.8838]], "relaxed_in": "r²SCAN", "before_relaxation": {"source": "a calculated one from the Alexandria database", "space_group": "P-4m2", "cell": {"a": 4.796, "c": 11.215}, "sites": [["Ba", "2g", 0, 0.5, 0.2376], ["Ir", "1a", 0, 0, 0], ["Zn", "1b", 0.5, 0.5, 0], ["Zn", "2g", 0, 0.5, 0.6383], ["Sn", "1c", 0.5, 0.5, 0.5], ["Sn", "1d", 0, 0, 0.5], ["Sn", "2g", 0, 0.5, 0.8851]]}}, "notes_on_the_results": {"notes": ["No lower state came from starting with parallel or opposed spins."]}, "run_times": {"relaxation_and_ground_state": ["The learned potential PET-MAD, first guess at the structure, which DFT may not use (10 atoms): 10 s on 4 vCPUs (AMD EPYC).", "r²SCAN single point, 6 runs (10 atoms): from 12 s (128 k-points, light settings) to 24 s (384 k-points) on 4 vCPUs (AMD EPYC), summing to 1.8 min.", "r²SCAN single point, 3 runs (20 atoms, 64 k-points, spin-polarised, light settings): 11 to 19 s each on 16 vCPUs (AMD EPYC), summing to 44 s.", "r²SCAN relaxation (10 atoms, 144 k-points, 5 steps): 29 s on 4 vCPUs (AMD EPYC).", "r²SCAN relaxation (10 atoms, 384 k-points, 5 steps): 21 s on 16 vCPUs (AMD EPYC).", "r²SCAN single point with band energies (10 atoms, 196 k-points, bands at 101 k-points): 14 s on 16 vCPUs (AMD EPYC).", "r²SCAN single point with density of states (10 atoms, 72 k-points, 576-point k-mesh for the density of states): 27 s on 4 vCPUs (AMD EPYC).", "r²SCAN+SOC single point with density of states (10 atoms, 72 k-points, 576-point k-mesh for the density of states): 34 s on 16 vCPUs (AMD EPYC).", "Together these used 42 vCPU-minutes."]}}